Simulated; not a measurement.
{"formula": "PtHg2", "space_group": "P4/mmm", "property": "sound speeds, the Debye temperature, and rough estimates of the thermal conductivity", "method": {"name": "Christoffel's equation for sound, starting from the crystal as relaxed in revPBE+D3", "program": "dft", "run_in": "revPBE+D3", "by_quantity": ["Debye temperature, longitudinal speed of sound, transverse speed of sound: revPBE+D3, from the elastic constants"], "in_general": "The elastic constants, from strained cells in the ground state's own method, give the speeds and the Debye temperature. Cahill's model gives the conductivity of a glass, and Slack's formula a rough one for the crystal, with no scattering calculated and the anharmonicity guessed from Poisson's ratio. In our test on 51 measured crystals, with r²SCAN's elastic constants, Slack's was typically off by a factor of 2.6, either way. The ground state's own program gives the stresses. Our own scripts fit the elastic constants to them, and apply the published formulas."}, "structure": {"cell": {"a": 4.712, "c": 2.961}, "sites": [["Pt", "1a", 0, 0, 0], ["Hg", "2e", 0, 0.5, 0.5]], "relaxed_in": "revPBE+D3", "starting_structure": "a measured one from the Crystallography Open Database"}, "values": {"longitudinal_sound_speed_of_a_polycrystal_in_km/s": 3.1, "shear_sound_speed_of_a_polycrystal_in_km/s": 1.46, "Debye_mean_of_the_sound_speeds_in_km/s": 1.61, "highest_sound_speed_in_any_direction_in_km/s": 3.69, "lowest_sound_speed_in_any_direction_in_km/s": 0.79, "acoustic_impedance_of_a_polycrystal_in_MRayl": 46.7, "Debye_temperature_from_the_elastic_constants_in_K": 171, "least_lattice_thermal_conductivity_at_300_K_by_Cahill's_model_in_W/(m_K)": 0.42, "lattice_thermal_conductivity_at_300_K_by_Slack's_formula_in_W/(m_K)": null}, "notes_on_the_results": {"notes": ["Sound, from the elastic constants by the DFT code's revPBE+D3: in a polycrystal 3.10 km/s lengthwise and 1.46 in shear, from a bulk modulus of 102 GPa, a shear modulus of 32.2 GPa and a density of 15.06 g/cm³. Its acoustic impedance is 46.7 MRayl.", "The three waves' speeds in km/s are 3.31, 1.60 and 0.79 along a; 3.69, 1.60 and 1.60 along c. Over all directions they range from 0.79 to 3.69.", "Debye temperature: 171 K, from a mean speed of 1.61 km/s, which is over the single crystal's directions and weights the slowest waves most.", "Cahill's model gives 0.42 W/(m K) at 300 K for the conductivity that its lattice would have as a glass, which is roughly the least that it could have.", "In revPBE+D3 it is a metal, whose electrons carry and scatter heat, so Slack's estimate is left out."]}, "run_times": {"this_calculation": ["revPBE+D3 relaxation in a fixed cell for the elastic constants, 4 runs (3 atoms, 6,400 k-points, 1 step): 6 to 19 s each on 16 vCPUs, summing to 47 s."]}}